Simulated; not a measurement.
{"formula": "Sr2AgBiS4", "space_group": "P2/m", "property": "refractive index and optical absorption", "method": {"name": "r²SCAN+rVV10 by independent particles, moved to HSE06's gap, without excitons, local fields, phonons or spin–orbit coupling", "program": "dft", "known_error": "In our tests on 54 crystals with direct gaps over 1.2 eV, it missed the refractive index measured below the gap by 3% on average, while Abbe numbers were about a quarter too high, and absorption near the edge was often only half the measured."}, "notes": ["If p, d or f levels of Bi form a band edge, spin–orbit coupling mixes them, which can brighten a weak or forbidden transition, though not one that parity forbids, and can shrink the spread between polarisations.", "The onsets share the error of HSE06's gap. In our tests on 56 compounds of Tl, Pb or Bi, HSE06 without spin–orbit coupling missed the measured gap by 0.5 eV on average, and was usually too wide.", "Coordinates of k are in the reciprocal axes of the conventional cell.", "The remaining notes are on the crystal's structure and ground state.", "r²SCAN+rVV10 puts Cu's and Ag's filled d levels too high, so such a compound's gap is typically 0.6 to 1.1 eV too narrow, and can close.", "With spin–orbit coupling a gap in r²SCAN+rVV10 is usually too narrow, so it needn't be nearer the real one than the gap without."], "caution": "Some of these results are doubtful; see the notes after them.", "structure": {"cell": {"a": 7.003, "b": 4.157, "c": 7.197, "beta": 109.83}, "sites": [["Ag", "1a", 0, 0, 0], ["Sr", "1e", 0.5, 0.5, 0], ["Sr", "1g", 0.5, 0, 0.5], ["Bi", "1f", 0, 0.5, 0.5], ["S", "2m", 0.2368, 0, 0.7427], ["S", "2n", 0.2344, 0.5, 0.249]], "relaxed_in": "r²SCAN+rVV10", "starting_structure": "a calculated one from the Alexandria database"}, "values": {"refractive_index_at_long_wavelengths": 2.61, "electronic_permittivity": 6.79, "refractive_index_at_589_nm": 2.84, "refractive_index_at_589_nm_by_polarisation": {"at 33° from a": 2.7, "along b": 2.84, "at 13° from c": 2.98}, "birefringence_at_long_wavelengths": 0.145, "birefringence_at_589_nm": 0.277, "abbe_number": null, "onset_of_direct_absorption_at_1_per_μm_eV": 2.32, "onset_above_band_gap_eV": 0.49, "onset_of_direct_absorption_at_10_per_μm_eV": 3.33, "direct_absorption_at_589_nm_per_μm": 0.53, "efficiency_of_an_ideal_solar_cell_0.5_μm_thick_by_direct_absorption_percent": 15.7}, "ground_state": {"method": "r²SCAN+rVV10", "program": "dft", "energy_above_hull_meV_per_atom": 76, "magnetic_order": "none"}, "notes_on_the_results": {"notes": ["Every transition is moved up by 0.58 eV, which makes the least direct gap 1.83 eV, as in HSE06. That is also its band gap.", "The transition across r²SCAN+rVV10's least direct gap, at the zone-boundary point k = (0.5, 0, 0), is weak: its Kane energy 2|p|²/m is 0.16 eV, as a mean over polarisations. The first transition at that point whose mean Kane energy is 1 eV or more lies 1.60 eV higher.", "Direct absorption that is under 1 per μm, but can still matter in a thick piece, begins at the least direct gap of 1.83 eV.", "Some polarisation reaches 1 per μm at 2.14 eV, and at 2.57 eV all of them do, a spread of 0.42 eV. The first polarisation lies at 7° from c and the last nearly perpendicular to the bc plane, 89° apart.", "Up to 9 eV, the mean ε₂, smoothed by 0.1 eV, has a peak of 11 at 5.5 eV.", "Light of 589 nm lies above the direct gap, so the index there is the real part of a complex one, which we haven't tested and which can change fast with the wavelength. The mean index rises by 0.1853 from 656 to 486 nm, for an Abbe number of 10.0, which doesn't count, since the crystal absorbs at or near those wavelengths.", "Sunlight (AM1.5G) offers 18.9 mA/cm² above the band gap of 1.83 eV, of which a film 500 nm thick on a mirror, with no reflection at its front, absorbs 11.3. With only the radiative loss of a perfect absorber with that gap, a film's efficiency would be 15.7%.", "Spin–orbit coupling, which is left out, narrows the least direct gap by 0.49 eV, and may move the onsets by as much. The absorption at 589 nm could then be much stronger. A solar cell's efficiency could be far from this one."]}, "run_times": {"this_property": ["HSE06 single point with band energies (8 atoms, 80 k-points, bands at 5 k-points): 16 s on 16 vCPUs (AMD EPYC).", "r²SCAN+rVV10 single point with independent-particle optics (8 atoms, 96 k-points, 48-point k-mesh for the optics, 86 bands, k·p interpolation between the k-points): 44 s on 4 vCPUs (AMD EPYC).", "r²SCAN+rVV10 single point with independent-particle optics (8 atoms, 96 k-points, 1 k-point for the optics, 23 empty bands): 20 s on 4 vCPUs (AMD EPYC).", "Together these used 8.5 vCPU-minutes."]}}